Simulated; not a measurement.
{"formula": "Ba2Pt5Ga4", "space_group": "Fmmm", "property": "plasma frequency and Fermi velocity", "method": {"name": "r²SCAN", "program": "The DFT code and BoltzTraP2 26.3.1", "known_error": "In our tests on 28 metals, its plasma frequencies missed the measured ones by 13% in the median and were mostly too high, most of all in the magnets Fe and FeSn, at 1.7 and 2.6 times the measured."}, "notes": ["BoltzTraP2 interpolated the bands from 433 irreducible k-points. The sums over the Fermi surface are at 300 K, without spin–orbit coupling. The plasma frequency is Drude's, unscreened. All electrons are taken to have one mean free path λ, which isn't calculated. Correlations that make electrons heavier are left out."], "structure": {"cell": {"a": 5.769, "b": 10.268, "c": 15.328}, "sites": [["Ba", "8i", 0, 0, 0.368], ["Pt", "4a", 0, 0, 0], ["Pt", "8e", 0.25, 0.25, 0], ["Pt", "8f", 0.25, 0.25, 0.25], ["Ga", "16m", 0, 0.1655, 0.1266]], "relaxed_in": "r²SCAN", "starting_structure": "a calculated one from the Alexandria database"}, "values": {"plasma_frequency_eV": 3.01, "rms_fermi_velocity_1e5_m_per_s": 4.95, "resistivity_times_mean_free_path_1e-16_ohm_m2": 29.5, "lowest_plasma_frequency_eV": 2.06, "highest_plasma_frequency_eV": 3.88, "resistivity_times_mean_free_path_along_best_axis_1e-16_ohm_m2": 19.0, "resistivity_times_mean_free_path_along_worst_axis_1e-16_ohm_m2": 51.0}, "ground_state": {"method": "r²SCAN", "program": "dft", "energy_above_hull_meV_per_atom": 25, "magnetic_order": "none"}, "notes_on_the_results": {"notes": ["The plasma frequency is 3.88 eV along c, 2.80 along a and 2.06 along b, with a root mean square of 3.01. On their own k-mesh, these sums have 0.29 states per eV and atom at the Fermi level.", "The resistivity times λ is 19.0 × 10⁻¹⁶ Ω m² along c, 34.1 along a and 51.0 along b, with a harmonic mean of 29.5."]}, "run_times": {"this_property": ["r²SCAN single point with band energies, 5 runs (11 atoms, 240 k-points): from 13 s (bands at 70 k-points) to 29 s (bands at 320 k-points) on 16 vCPUs (AMD EPYC), summing to 1.9 min.", "BoltzTraP2, band interpolation and Boltzmann transport, 3 runs (11 atoms, 6 bands): from 3 s (70 irreducible k-points) to 5 s (433 irreducible k-points) on 4 vCPUs (AMD EPYC), summing to 12 s.", "Together these used 31 vCPU-minutes."]}}